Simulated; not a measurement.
{"formula": "K3BS3O12", "space_group": "Ibca", "property": "refractive index and optical absorption", "method": {"name": "r²SCAN by independent particles, moved to HSE06's gap, without excitons, local fields, phonons or spin–orbit coupling", "program": "dft", "known_error": "In our tests on 54 crystals with direct gaps over 1.2 eV, it missed the refractive index measured below the gap by 3% on average, while Abbe numbers were about a quarter too high, and absorption near the edge was often only half the measured."}, "notes": ["The onsets share the error of HSE06's gap. In our tests on 19 crystals other than halides to which it gave over 6 eV, HSE06 missed the measured gap, mostly an edge of absorption, by 0.65 eV on average, and was usually too narrow.", "The remaining notes are on the crystal's structure and ground state.", "The gap in r²SCAN is typically 20 to 30% too narrow, by our tests."], "values": {"refractive_index_at_long_wavelengths": 1.52, "electronic_permittivity": 2.3, "refractive_index_at_589_nm": 1.53, "refractive_index_at_589_nm_by_polarisation": {"along a": 1.53, "along b": 1.53, "along c": 1.52}, "birefringence_at_long_wavelengths": 0.012, "birefringence_at_589_nm": 0.013, "abbe_number": 87, "onset_of_direct_absorption_at_1_per_μm_eV": 8.68, "onset_above_band_gap_eV": 1.38, "onset_of_direct_absorption_at_10_per_μm_eV": 9.51, "direct_absorption_at_589_nm_per_μm": 0, "efficiency_of_an_ideal_solar_cell_0.5_μm_thick_by_direct_absorption_percent": 0.0}, "structure": {"cell": {"a": 7.039, "b": 14.301, "c": 22.535}, "sites": [["K", "8d", 0.25, 0.0576, 0], ["K", "16f", 0.1411, 0.115, 0.3208], ["B", "8e", 0, 0.25, 0.0831], ["S", "8d", 0.25, 0.3139, 0], ["S", "16f", 0.1485, 0.1212, 0.1573], ["O", "16f", 0.0144, 0.1642, 0.6159], ["O", "16f", 0.0405, 0.0773, 0.2047], ["O", "16f", 0.0982, 0.1319, 0.4744], ["O", "16f", 0.1744, 0.2431, 0.0453], ["O", "16f", 0.2304, 0.1975, 0.8233], ["O", "16f", 0.2483, 0.0534, 0.1202]], "relaxed_in": "r²SCAN", "starting_structure": "a calculated one from the Materials Project"}, "ground_state": {"method": "r²SCAN", "program": "dft", "energy_above_hull_meV_per_atom": 0, "magnetic_order": "none"}, "notes_on_the_results": {"notes": ["Every transition is moved up by 1.15 eV, which makes the least direct gap 7.30 eV, as in HSE06. That is also its band gap.", "The transition across r²SCAN's least direct gap, at Γ, is forbidden or nearly so: its Kane energy 2|p|²/m is under 0.01 eV. The first transition at that point whose mean Kane energy is 1 eV or more lies 2.05 eV higher.", "Direct absorption that is under 1 per μm, but can still matter in a thick piece, begins at the least direct gap of 7.30 eV.", "Some polarisation reaches 1 per μm at 8.63 eV, and at 8.76 eV all of them do, a spread of 0.13 eV. By axis, it is first reached at 8.68 eV along a, 8.76 eV along b and 8.63 eV along c.", "Up to 14 eV, the mean ε₂, smoothed by 0.1 eV, has a peak of 3.6 at 11.0 eV."]}, "run_times": {"this_property": ["HSE06 single point with band energies (76 atoms, 9 k-points, bands at 5 k-points): 46 s on 32 vCPUs (AMD EPYC).", "r²SCAN single point with independent-particle optics (76 atoms, 24 k-points, 12-point k-mesh for the optics, 492 bands, k·p interpolation between the k-points): 70 s on 16 vCPUs (AMD EPYC).", "r²SCAN single point with independent-particle optics (76 atoms, 24 k-points, 1 k-point for the optics, 160 empty bands): 51 s on 16 vCPUs (AMD EPYC).", "Together these used 57 vCPU-minutes."]}}